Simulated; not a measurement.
{"formula": "Cs2LiErBr6", "space_group": "R-3m", "property": "effective masses", "method": {"name": "r²SCAN+rVV10 without spin–orbit coupling or phonons, as the bare bands' conductivity masses, averaged over each edge's carriers at 300 K", "program": "Our DFT code and BoltzTraP2 26.3.1", "known_error": "We have no test with 4f electrons in the core, and in our tests against HSE06 with spin–orbit coupling, r²SCAN's mean masses were 8% off for the electrons of 12 semiconductors and 13% off for the holes of nine, which were mostly too light."}, "notes": ["A carrier's mass is the harmonic mean over directions.", "The distance to the next band is the least at one k-point, among the states within 0.1 eV of the edge.", "A density-of-states mass gives the effective density of states at 300 K, and can lie under the conductivity mass where a band isn't parabolic.", "Real 4f levels, which are left out, can lie within the gap, and then take the place of a band edge.", "The remaining notes are on the crystal's structure and ground state.", "Er is calculated as trivalent, with its 4f electrons held in the core, so their moment and levels are left out. Its PAW file is pslibrary's, regenerated with an added f projector that was set by agreement with VASP.", "The gap in r²SCAN+rVV10 is usually too narrow, but the 4f levels that are left out, above all Pr's and Tb's, can really lie inside a wide gap, and make the real one narrower still."], "values": {"electron_mass_mₑ": 1.9, "electron_masses_by_direction_mₑ": {"in the ab plane": 1.5, "along c": 5.3}, "electron_density_of_states_mass_mₑ": 1.8, "effective_density_of_conduction_states_at_300_K_per_cm3": 6.1e+19, "conduction_bottom_at": "Γ", "distance_to_the_next_conduction_band_eV": 0.05, "hole_mass_mₑ": 2.7, "hole_masses_by_direction_mₑ": {"in the ab plane": 2.1, "along c": 5.3}, "hole_density_of_states_mass_mₑ": 2.3, "effective_density_of_valence_states_at_300_K_per_cm3": 8.5e+19, "valence_top_at": "Γ", "distance_to_the_next_valence_band_eV": 0.0}, "structure": {"cell": {"a": 7.689, "c": 38.495}, "sites": [["Cs", "6c", 0, 0, 0.1259], ["Cs", "6c", 0, 0, 0.2911], ["Li", "3a", 0, 0, 0], ["Li", "3b", 0, 0, 0.5], ["Er", "6c", 0, 0, 0.4142], ["Br", "18h", 0.1645, 0.8355, 0.4577], ["Br", "18h", 0.1643, 0.8357, 0.0407]], "relaxed_in": "r²SCAN+rVV10", "starting_structure": "a calculated one from the Alexandria database"}, "ground_state": {"method": "r²SCAN+rVV10", "program": "our DFT code", "energy_above_hull_meV_per_atom": 0, "magnetic_order_without_4f_moments": "none"}, "run_times": {"this_property": ["Our DFT code, r²SCAN+rVV10 single point with band energies, 5 runs (20 atoms, 25 k-points): from 13 s (bands at 16 k-points) to 72 s (bands at 320 k-points) on 16 vCPUs, summing to 3.0 min.", "BoltzTraP2, band interpolation and Boltzmann transport (20 atoms, 18 bands, 224 irreducible k-points): 4 s on 4 vCPUs (AMD EPYC).", "Together these used 48 vCPU-minutes."]}}